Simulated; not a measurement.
{"formula": "PtP2O6", "space_group": "Pmna", "property": "point defect", "of": {"defect": "S on O's site", "site": ["O", "8i", 0.114, 0.264, 0.8277]}, "method": {"name": "HSE06 supercell at one k-point, with the atoms held where r²SCAN left them after a search in PBEsol, and corrected for its size", "program": "VASP 6.6.1, with our DFT code for the band gap and the permittivities, and pydefect 0.10.1 for the correction", "known_error": "This sort of defect wasn't checked systematically, but donors' levels deeper than 0.1 eV were 0.3 eV from measured ones on average, and anion vacancies' 0.5 eV; it binds localised holes less deeply than our study in r²SCAN, by up to 2 eV in the widest gaps."}, "notes": ["An electron that might trap itself beside it wasn't sought.", "The remaining notes are on the crystal's structure and ground state.", "In our tests on compounds of Rh, Ir, Pd, Pt or Au with oxygen or a halogen, the gap in r²SCAN was typically 30 to 50% narrower than HSE06's, which may itself be too wide.", "With spin–orbit coupling a gap in r²SCAN is usually too narrow, so it needn't be nearer the real one than the gap without."], "caution": "Some of these results are doubtful; see the notes after them.", "structure": {"cell": {"a": 12.47, "b": 4.584, "c": 4.286}, "sites": [["Pt", "2a", 0, 0, 0], ["P", "4f", 0.1723, 0.5, 0], ["O", "4g", 0.25, 0.3531, 0.25], ["O", "8i", 0.114, 0.264, 0.8277]], "relaxed_in": "r²SCAN", "starting_structure": "a guess, made by putting other elements into another crystal's structure, and relaxing or resizing it with learned potentials"}, "values": {"stable_charges": null, "transition_levels": null}, "ground_state": {"method": "r²SCAN", "program": "our DFT code", "energy_above_hull_meV_per_atom": 0, "magnetic_order": "none"}, "notes_on_the_results": {"notes": ["Charges from +2 to −2 were calculated, in a supercell of 90 atoms whose images lie 9.7 Å apart. There, at one mean-value k-point, away from Γ, VASP relaxed 15 defect structures with PBEsol, and then, with r²SCAN, the best at each charge that the defect held. A relaxation stops, often at its first step in the second functional, once it is predicted to gain under 4 meV more in the first or 8 meV in the second, and that gain is counted. One that runs out of steps may have up to 50 meV left. The size correction (after Kumagai and Oba) uses a static permittivity of 4.2 to 5.4 by axis. Of two sites it is on the one that is lowest at a charge of 0, by 1.08 eV in PBEsol. Its other charges were started only there, and on another site its levels may differ.", "VASP then ran HSE06 on two of the defect's structures and on the perfect cell, with the atoms held. Those are the states that were stable in r²SCAN or might become so, and the hybrid hasn't tested any other charge. The valence-band top is the perfect cell's highest level, moved by r²SCAN's step from its k-point to the true top, and the gap of 4.4 eV is HSE06's by our DFT code. These values leave out spin–orbit coupling, which narrows the ground state's gap by 0.22 eV.", "Its levels in HSE06 aren't settled, since the study in r²SCAN, with self-interaction taken out, traps a hole on it, and the hybrid binds it less than that study does, and by under 0.6 eV if at all, on a structure from that study.", "Counting from the valence-band top, the study from r²SCAN's energies, in the same gap, has (+1/0) at 0.51 eV. That study's energy at a charge of +1 isn't plain r²SCAN's, whose self-interaction tends to spread a carrier. The trapped hole's energy is taken from its orbital, as calculated in the same structure without that carrier.", "These further numbers aren't settled. By HSE06's own states, at +1 and 0, (+1/0) lies 0.02 eV inside the valence band, and the charge is 0 throughout the gap."]}, "run_times": {"this_property": ["Our DFT code, r²SCAN single point (18 atoms, 40 k-points): 14 s on 4 vCPUs (Intel Xeon).", "Our DFT code, HSE06 single point with band energies (18 atoms, 36 k-points, bands at 6 k-points): 83 s on 16 vCPUs (AMD EPYC).", "Our DFT code, r²SCAN single point with band energies (18 atoms, 96 k-points, bands at 4 k-points): 17 s on 4 vCPUs (Intel Xeon).", "Our DFT code, r²SCAN DFPT Γ-point phonons, permittivity and Born charges with their ground state (18 atoms, 40 k-points, further k-points of its own for the field's response): 38 s on 16 vCPUs (AMD EPYC).", "pydefect, finite-size charge corrections, 16 runs: 2 to 6 s each on 4 vCPUs (AMD EPYC), summing to 50 s.", "Its runs, timed or not, include those on the perfect crystal, and the semilocal search for the defect's structures."]}}